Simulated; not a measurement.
{"formula": "C14H11EuN2O11", "space_group": "P-1", "property": "magnetic ordering temperature, exchange couplings and magnons", "method": {"name": "r²SCAN+U (U = 5.4 eV on Eu) linear response, with a classical Monte Carlo", "program": "The DFT code and UppASD 6.0.2", "known_error": "Our tests had too few crystals with such spins to give its error."}, "notes": ["These values belong to the calculated collinear order, which may well not be the real one, and another order would have others.", "The spins are turned slightly, with all the electrons free to relax, and the energy is mapped on E = −Σ J e·e over pairs of unit vectors, so a positive J favours parallel spins.", "The response is on a k-mesh of 36 points, with 792 empty bands and a smearing of 0.05 eV.", "The Curie–Weiss temperature is much rougher than an ordering temperature, and can have the wrong sign where couplings compete.", "With the same couplings, quantum spins S would have mean-field and Curie–Weiss temperatures (S + 1)/S times as large as these classical ones.", "The model leaves out the spins' dipolar energy, which matters where they order at a few kelvin.", "With a U the couplings and magnons may still be too strong. Classical spins order too low, which can hide that in the temperature.", "The remaining notes are on the crystal's structure and ground state.", "r²SCAN puts Eu's filled 4f levels too high, which narrows the gap of a compound of divalent Eu or closes it, and its volume can be 5% too small. It also binds trivalent Eu too weakly, by about 0.6 eV for each Eu atom beyond its usual error, in our test against measurement.", "Beside the open 4f shell of trivalent Ce, Eu or Yb, the gap in r²SCAN+rVV10 usually opens at the 4f levels, and was 4 to 8 times too narrow in our tests on five oxides.", "r²SCAN+rVV10 can choose the wrong magnetic order, or give one to a crystal that really has none."], "caution": "Some of these results are doubtful; see the notes after them.", "structure": {"cell": {"a": 8.987, "b": 9.254, "c": 9.188, "alpha": 85.96, "beta": 90.05, "gamma": 85.15}, "sites": [["N", "2i", 0.1243, 0.1658, 0.1656], ["N", "2i", 0.135, 0.8787, 0.724], ["H", "2i", 0.0153, 0.6636, 0.526], ["H", "2i", 0.132, 0.4026, 0.4152], ["H", "2i", 0.3031, 0.245, 0.6788], ["H", "2i", 0.3225, 0.6727, 0.0614], ["H", "2i", 0.3231, 0.5865, 0.3315], ["H", "2i", 0.3142, 0.5068, 0.5381], ["H", "2i", 0.4016, 0.3865, 0.4449], ["H", "2i", 0.4185, 0.6471, 0.9263], ["H", "2i", 0.4368, 0.024, 0.5828], ["H", "2i", 0.461, 0.883, 0.1829], ["H", "2i", 0.4926, 0.1433, 0.1002], ["Eu", "2i", 0.0903, 0.6283, 0.8489], ["C", "2i", 0.0535, 0.2663, 0.8261], ["C", "2i", 0.0532, 0.9991, 0.7588], ["C", "2i", 0.1044, 0.0275, 0.2071], ["C", "2i", 0.1172, 0.1332, 0.7549], ["C", "2i", 0.2227, 0.7788, 0.3028], ["C", "2i", 0.2282, 0.9236, 0.2226], ["C", "2i", 0.2557, 0.141, 0.6884], ["C", "2i", 0.26, 0.2062, 0.1332], ["C", "2i", 0.2715, 0.3666, 0.0988], ["C", "2i", 0.2699, 0.8868, 0.6656], ["C", "2i", 0.3309, 0.0184, 0.6372], ["C", "2i", 0.3517, 0.7449, 0.6298], ["C", "2i", 0.3669, 0.9642, 0.1768], ["C", "2i", 0.3848, 0.1074, 0.1315], ["O", "2i", 0.0363, 0.3695, 0.3866], ["O", "2i", 0.0429, 0.7493, 0.0766], ["O", "2i", 0.1081, 0.3833, 0.7859], ["O", "2i", 0.1365, 0.7595, 0.4035], ["O", "2i", 0.1473, 0.4444, 0.0741], ["O", "2i", 0.2937, 0.6294, 0.6757], ["O", "2i", 0.3143, 0.4605, 0.4446], ["O", "2i", 0.3246, 0.6796, 0.2625], ["O", "2i", 0.3235, 0.6961, 0.9565], ["O", "2i", 0.3955, 0.4141, 0.0976], ["O", "2i", 0.4682, 0.7505, 0.5571]], "relaxed_in": "r²SCAN+rVV10", "starting_structure": "a measured one from the Crystallography Open Database"}, "values": {"curie_temperature_K": null}, "ground_state": {"method": "r²SCAN+rVV10", "program": "dft", "energy_above_hull_meV_per_atom": 160, "magnetic_order": "ferromagnetic", "kind_of_order_is_decided_in_this_method": false}, "notes_on_the_results": {"notes": ["None of the figures below is given as a value, since its Eu has the moment of the trivalent ion, whose real orbital moment cancels its spin, so that the real crystal may lack the model's spins on Eu.", "In this calculation it is an insulator. Its spins are Eu 6.00 μB, with what they induce around them.", "The chief couplings in meV, each with the first atom's number of such neighbours: Eu–Eu −0.05 (1 at 3.96 Å).", "All of one atom's couplings add up to: Eu −0.05 meV. The model fades them out between 7 and 14 Å, and each sum is of the faded ones, though the chief couplings are given whole.", "Cooled in UppASD, the model ends in a spiral or canted state, 0.05 meV per spin below this order. In that state the Eu–Eu pairs at 3.96 Å that are parallel in this order have a mean cosine of −1.00, and the Eu–Eu pairs at 9.25 Å that are parallel in this order have a mean cosine of −1.00.", "In a classical Monte Carlo (UppASD) the cooled state orders at 0.01 K, against 0.20 K in mean field. That state isn't the collinear order that was calculated. Couplings from small turns may not hold so far from the calculated order, so they suggest only that turning some spins would lower it. In one direction its order has next to no stiffness, since its layers or chains are hardly coupled or since couplings cancel, and a lone layer or chain of such spins never quite orders. So the Monte Carlo's figure is only an estimate: the temperature at which the order spreads across the finite sample that was simulated, or across one of its layers. Whether and where the real crystal orders would depend on its anisotropy and on quantum fluctuations, which are left out. The Curie–Weiss temperature is −0.20 K for these classical spins.", "In our tests this response put near neighbours' couplings up to about 4 meV too far in favour of the order that it started from. With couplings as weak as these, that can decide whether the order is stable, and raise its temperature and its magnons' energies and speeds.", "The remaining notes are on the crystal's structure and ground state.", "The crystal's relaxation moved far from the starting structure.", "Its volume ends 6% smaller than in the measured structure from which it began. The calculation leaves out thermal and zero-point expansion.", "Its Eu has a moment of about 6 μB, which marks it as trivalent, or nearly so. The real trivalent ion has no moment in its ground state, since its orbital moment, which is left out here, cancels its spin. r²SCAN+rVV10 also puts its one empty majority-spin 4f level at or just above the Fermi level, which closes any real gap or makes it far too narrow.", "The magnetic order is undecided, since the lowest states are too close to rank with confidence."]}, "run_times": {"this_property": ["r²SCAN+U single point (78 atoms, 3×3×3 k-mesh, spin-polarised, light settings): 35 s on 16 vCPUs (AMD EPYC).", "r²SCAN+U single point with exchange couplings (78 atoms, 36 k-points, spin-polarised): 28 min on 32 vCPUs (Intel Xeon).", "UppASD, classical Heisenberg Monte Carlo temperature scan with the model's ground state (2 spins and 35 couplings per cell, supercells of some thousands of spins): 50 s on 16 vCPUs (AMD EPYC).", "Together these used 16 vCPU-hours."]}}